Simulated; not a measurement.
{"formula": "YPt2Ga3", "space_group": "P6/mmm", "property": "Bader charges", "method": {"name": "r²SCAN, with Bader's analysis of the density", "program": "our DFT code", "known_error": "In our tests on over 100 crystals, our DFT code's and VASP's mean charges of an element differed by 0.01 e in the median, and by about 0.3 e at most, in perchlorates, where our DFT code's match a calculation with all the electrons."}, "notes": ["A Bader charge is not an oxidation state: in a salt it's usually smaller, and in an alloy it also counts how the atoms share the space.", "Our own script averages the atoms' charges, and gives any maximum of the density on a bond between two like atoms of a non-metal or metalloid to those atoms.", "Electrons between the atoms, as in an electride, count as an atom's unless the density has a maximum there.", "The values leave out spin–orbit coupling."], "values": {"mean_charges_e": {"Y": 1.77, "Pt": -1.2, "Ga": 0.21}, "mean_basin_volumes_Å3": {"Y": 15.7, "Pt": 21.4, "Ga": 15.4}}, "structure": {"cell": {"a": 5.341, "c": 4.231}, "sites": [["Y", "1a", 0, 0, 0], ["Pt", "2c", "1/3", "2/3", 0], ["Ga", "3g", 0.5, 0, 0.5]], "relaxed_in": "r²SCAN", "starting_structure": "a calculated one from the Alexandria database"}, "ground_state": {"method": "r²SCAN", "program": "our DFT code", "energy_above_hull_meV_per_atom": 84, "magnetic_order": "none"}, "run_times": {"this_property": ["Our DFT code, r²SCAN single point with Bader charges (6 atoms, 972 k-points): 29 s on 4 vCPUs (Intel Xeon)."]}}